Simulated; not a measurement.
{"formula": "FeNi2", "space_group": "Cm", "property": "plasma frequency and Fermi velocity", "method": {"name": "r²SCAN", "program": "The DFT code and BoltzTraP2 26.3.1", "known_error": "In our tests on 28 metals, its plasma frequencies missed the measured ones by 13% in the median and were mostly too high, most of all in the magnets Fe and FeSn, at 1.7 and 2.6 times the measured."}, "notes": ["BoltzTraP2 interpolated the bands from 845 irreducible k-points. The sums over the Fermi surface are at 300 K, without spin–orbit coupling. The plasma frequency is Drude's, unscreened. All electrons are taken to have one mean free path λ, which isn't calculated. Correlations that make electrons heavier are left out.", "These are the figures of the magnetic order that is given, and can change much with that order.", "The remaining notes are on the crystal's structure and ground state.", "r²SCAN puts the magnetic metals Cr, Fe and Co too low in energy beside many of their compounds, so one that has been made can seem unstable, most of all where that element is among its competing phases.", "r²SCAN can give a metal moments that are too large, or that the real one lacks, and can choose the wrong order."], "structure": {"cell": {"a": 9.204, "b": 2.528, "c": 5.884, "beta": 105.88}, "sites": [["Fe", "2a", 0, 0, 0], ["Fe", "2a", 0.3295, 0, 0.6635], ["Ni", "2a", 0.0487, 0, 0.6022], ["Ni", "2a", 0.3825, 0, 0.2698], ["Ni", "2a", 0.6633, 0, 0.332], ["Ni", "2a", 0.7191, 0, 0.9377]], "relaxed_in": "r²SCAN", "starting_structure": "a calculated one from the Alexandria database"}, "values": {"plasma_frequency_eV": 6.13, "rms_fermi_velocity_1e5_m_per_s": 4.51, "resistivity_times_mean_free_path_1e-16_ohm_m2": 8.47, "lowest_plasma_frequency_eV": 5.47, "highest_plasma_frequency_eV": 6.92, "resistivity_times_mean_free_path_along_best_axis_1e-16_ohm_m2": 5.74, "resistivity_times_mean_free_path_along_worst_axis_1e-16_ohm_m2": 12.3, "spin_polarisation_of_current_percent": 73}, "ground_state": {"method": "r²SCAN", "program": "dft", "energy_above_hull_meV_per_atom": 92, "magnetic_order": "ferromagnetic"}, "notes_on_the_results": {"notes": ["The plasma frequency is 6.92 eV along b, 5.89 at 17° from [101] and 5.47 at 8° from [10−1], with a root mean square of 6.13.", "The resistivity times λ is 5.74 × 10⁻¹⁶ Ω m² along b, 10.1 at 23° from [101] and 12.3 at 3° from [10−1], with a harmonic mean of 8.47.", "The mean plasma frequency is 5.70 eV for the majority spin and 2.24 eV for the minority spin, which add in squares. In these sums the two spins have 0.13 and 0.64 states per eV and atom, with root-mean-square velocities of 10.1 and 1.82 × 10⁵ m/s. With one relaxation time, the current's spin polarisation is 73%, in favour of the majority spin.", "The remaining notes are on the crystal's structure and ground state.", "Another structure of this formula, one from Alexandria in space group I4_1/amd, lies 76 meV per atom below the crystal."]}, "run_times": {"this_property": ["r²SCAN single point with band energies, 4 runs (6 atoms, 1,536 k-points, spin-polarised): from 49 s (bands at 314 k-points) to 65 s (bands at 422 k-points) on 16 vCPUs (Intel Xeon), summing to 3.5 min.", "BoltzTraP2, band interpolation and Boltzmann transport, 2 runs (6 atoms, 14 bands): 31 s (314 irreducible k-points) and 34 s (845 irreducible k-points) on 4 vCPUs (AMD EPYC).", "Together these used 61 vCPU-minutes."]}}